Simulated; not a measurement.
{"formula": "Li2SiO3", "space_group": "Cmc2_1", "property": "relaxed structure and ground state", "method": {"name": "r²SCAN+D3", "program": "dft", "in_general": "The crystal is relaxed with density functional theory in a plane-wave PAW code, using r²SCAN+D3, with spin. That is r²SCAN, a meta-GGA functional, with the D3(BJ) correction for dispersion forces. DFT starts from a learned potential's guess (PET-MAD or PET-OMat) where that lies near the starting structure, and from the starting structure too where the guess goes far. A few collinear magnetic orders are tried wherever a moment survives, and the relaxation keeps the starting symmetry unless such an order lowers it. All this is at 0 K, for perfectly ordered crystals, without zero-point energy, spin–orbit coupling or a Hubbard U. D3 adds an attraction between pairs of atoms, whose strength goes by their elements and their numbers of neighbours. It is used with Becke–Johnson damping and without its three-body term. D4 has one, but its pair terms differ too, since they depend on charges and have other fitted numbers. In the binding between layers, chains or molecules, that difference outweighed the triples in about half of 38 crystals that we compared. For some elements the pairs' strength can change abruptly with the number of neighbours, which put steps of up to 75 meV per atom in the energies of their measured crystals as we scaled the cells. Such steps turned up with Cr, Mn, Fe, Co, Ni, Ge, Mo, Tc, Ru, Pd, In, Sn, W, Re, Tl and Pb, though seldom with some of them."}, "structure": {"cell": {"a": 9.297, "b": 5.327, "c": 4.636}, "sites": [["Li", "8b", 0.1738, 0.1573, 0], ["Si", "4a", 0, 0.3273, 0.4978], ["O", "4a", 0, 0.3826, 0.8541], ["O", "8b", 0.1458, 0.1891, 0.4133]], "relaxed_in": "r²SCAN+D3", "starting_structure": "a measured one from the Crystallography Open Database", "before_relaxation": {"space_group": "Cmc2_1", "cell": {"a": 9.394, "b": 5.404, "c": 4.649}, "sites": [["Li", "8b", 0.1737, 0.1551, 0], ["Si", "4a", 0, 0.3297, 0.4936], ["O", "4a", 0, 0.3857, 0.8485], ["O", "8b", 0.1446, 0.1923, 0.4132]]}}, "values": {"volume_Å3_per_atom": 9.57, "density_g_per_cm3": 2.6, "formation_energy_eV_per_atom": -2.778, "band_gap_eV": 6.17, "least_direct_gap_eV": 6.48, "magnetic_order": "none"}, "measured": ["Measured at 298 K: a = 9.394 Å, b = 5.404 Å and c = 4.649 Å (Arima et al., Journal of the Ceramic Society of Japan, 2023; COD 1572506). The relaxed volume is 2.7% smaller. In the measured cell, the relaxed fractional coordinates put every atom within 0.03 Å of its measured place."], "notes_on_the_results": {"notes": ["Relaxed Li₂SiO₃: space group Cmc2_1, 12 atoms in the primitive cell, 9.57 Å³ per atom, 2.60 g/cm³", "Neighbours: Li has 4 O (2 at 1.91, 1 at 1.94 and 1 at 2.12 Å) [LiO₄ tetrahedron, uneven bonds, angles 99 to 119°; 1 more O at 2.74 Å]. Si has 4 O (2 at 1.59 and 2 at 1.68 Å) [SiO₄ tetrahedron, angles 103 to 117°]. O1 has 2 Si at 1.68 Å (123° apart) and 2 Li at 2.12 Å. O2 has 1 Si at 1.59 Å and 3 Li (2 at 1.91 and 1 at 1.94 Å). The shortest Li–Li distance is 2.86 Å, Li–Si 2.96 Å and Si–Si 2.96 Å.", "Formation energy: −2.778 eV per atom, from bcc Li (space group Im-3m), Si (space group Fd-3m) and O₂ molecules.", "Magnetism: no moments survive from a start with parallel spins.", "Band gap (r²SCAN+D3): 6.17 eV, indirect, from the zone-boundary point k = (0, 0, 0.5) to Γ. The least direct gap is 6.48 eV, at Γ. Here k is in the reciprocal axes of the conventional cell."]}, "run_times": {"this_calculation": ["r²SCAN+D3 single point, 2 runs (12 atoms): 12 s (336 k-points) and 42 s (96 k-points, spin-polarised) on 4 vCPUs (AMD EPYC).", "r²SCAN+D3 relaxation (12 atoms, 96 k-points, 7 steps): 42 s on 4 vCPUs (AMD EPYC).", "r²SCAN+D3 single point with band energies, 3 runs (12 atoms, 96 k-points): from 9 s (bands at 15 k-points) to 19 s (bands at 115 k-points) on 4 vCPUs (AMD EPYC), summing to 39 s.", "s-dftd3, D3 dispersion energies at several volumes (12 atoms): 1 s on 4 vCPUs (AMD EPYC).", "Together these used 9.1 vCPU-minutes."]}}